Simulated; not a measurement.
{"formula": "MnB", "space_group": "Cmcm", "property": "Bader charges", "method": {"name": "r²SCAN, with Bader's analysis of the density", "program": "our DFT code", "known_error": "In our tests on over 100 crystals, our DFT code's and VASP's mean charges of an element differed by 0.01 e in the median, and by about 0.3 e at most, in perchlorates, where our DFT code's match a calculation with all the electrons."}, "notes": ["A Bader charge is not an oxidation state: in a salt it's usually smaller, and in an alloy it also counts how the atoms share the space.", "Our own script averages the atoms' charges, and gives any maximum of the density on a bond between two like atoms of a non-metal or metalloid to those atoms.", "Electrons between the atoms, as in an electride, count as an atom's unless the density has a maximum there.", "The remaining notes are on the crystal's structure and ground state.", "r²SCAN can give a metal moments that are too large, or that the real one lacks, and can choose the wrong order."], "values": {"mean_charges_e": {"Mn": 0.69, "B": -0.69}, "mean_basin_volumes_Å3": {"Mn": 8.9, "B": 7.8}}, "structure": {"cell": {"a": 2.972, "b": 7.625, "c": 2.945}, "sites": [["Mn", "4c", 0, 0.1441, 0.25], ["B", "4c", 0, 0.4316, 0.25]], "relaxed_in": "r²SCAN", "starting_structure": "a calculated one from the Materials Cloud three-dimensional crystals database, as copied in the data set Massive Atomic Diversity"}, "ground_state": {"method": "r²SCAN", "program": "our DFT code", "energy_above_hull_meV_per_atom": 11, "magnetic_order": "ferromagnetic"}, "notes_on_the_results": {"notes": ["The remaining notes are on the crystal's structure and ground state.", "The crystal lies 11 meV per atom above another structure of this formula, a measured one (COD 4003013) in space group Pnma."]}, "run_times": {"this_property": ["Our DFT code, r²SCAN single point with Bader charges (4 atoms, 6,336 k-points, spin-polarised): 29 s on 16 vCPUs (AMD EPYC)."]}}